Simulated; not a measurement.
{"formula": "BiO(NO3)", "space_group": "Aem2", "property": "phonon spectrum", "method": {"name": "harmonic phonons by finite displacements in r²SCAN+rVV10", "program": "Our DFT code for the forces and phonopy 4.13 for the interpolation, with our own scripts for the force constants and sums", "known_error": "In our tests of r²SCAN, 11 of 136 crystals with a measured structure had an imaginary mode, and in 7 crystals whose lowest mode was at 20i to 73i cm⁻¹, VASP's lay within 9 cm⁻¹ of it."}, "notes": ["The force constants are from frozen waves at 6 distinct wavevectors, on a superlattice that is at least 8 Å across.", "The LO–TO splitting is from Born charges and ε∞ found by perturbation theory in our DFT code with r²SCAN.", "The optical frequencies at Γ are without the shift of the longitudinal modes.", "The zone's boundary is listed only where a wave doubles the cell.", "A negative frequency is an imaginary one.", "Wavevectors q are in the reciprocal axes of the conventional cell.", "The vibrations are calculated without spin–orbit coupling, which can shift them with such heavy atoms.", "The remaining notes are on the crystal's structure and ground state.", "Without spin–orbit coupling, a wide gap in r²SCAN+rVV10 of an oxide of Bi is typically within about 10% of the measured edge of absorption.", "With spin–orbit coupling a gap in r²SCAN+rVV10 is usually too narrow, so it needn't be nearer the real one than the gap without."], "caution": "Some of these results are doubtful; see the notes after them.", "structure": {"cell": {"a": 9.434, "b": 5.762, "c": 5.763}, "sites": [["Bi", "4c", 0.1285, 0.25, 0], ["N", "4c", 0.3586, 0.25, 0.3599], ["O", "4a", 0, 0, 0.2079], ["O", "4c", 0.4629, 0.25, 0.4771], ["O", "8d", 0.2975, 0.0626, 0.2906]], "relaxed_in": "r²SCAN+rVV10", "starting_structure": "a calculated one, made by putting other elements into a structure from the Materials Project or the Crystallography Open Database and relaxing it with the learned potential PET-OMat"}, "values": {"has_imaginary_modes": true, "most_imaginary_frequency_cm-1": -51, "most_imaginary_at": "q = (0, 0, 1)", "highest_frequency_cm-1": 1641, "optical_frequencies_at_gamma_cm-1": [70, 71, 76, 84, 86, 106, 115, 131, 148, 149, 163, 169, 207, 207, 223, 226, 268, 329, 382, 401, 508, 695, 701, 724, 728, 797, 798, 1033, 1045, 1155, 1166, 1576, 1627], "highest_longitudinal_frequency_at_gamma_cm-1": 1641, "frequencies_at_zone_boundary_cm-1": {"q = (0, 0, 1)": [-51, 35, 51, 55, 86, 91, 96, 105, 136, 144, 150, 157, 158, 176, 178, 178, 188, 192, 194, 259, 269, 350, 464, 499, 690, 695, 726, 728, 795, 796, 1034, 1037, 1208, 1210, 1597, 1601], "q = (1/2, 0, 1)": [-41, -16, 54, 57, 86, 87, 99, 103, 143, 147, 148, 156, 157, 175, 176, 176, 189, 192, 196, 258, 269, 350, 464, 499, 690, 695, 726, 728, 795, 796, 1034, 1037, 1207, 1211, 1597, 1601], "q = (1/2, 1/2, 1/2)": [10, 10, 62, 62, 68, 68, 117, 117, 129, 129, 140, 140, 164, 164, 179, 179, 205, 205, 282, 282, 365, 365, 460, 460, 696, 696, 726, 726, 796, 796, 1035, 1035, 1197, 1197, 1596, 1596], "q = (0, 1/2, 1/2)": [20, 20, 62, 62, 69, 69, 119, 119, 129, 129, 137, 137, 161, 161, 180, 180, 204, 204, 283, 283, 365, 365, 461, 461, 696, 696, 726, 726, 796, 796, 1036, 1036, 1198, 1198, 1596, 1596], "q = (1/2, 0, 0)": [27, 27, 32, 49, 66, 81, 85, 86, 110, 128, 135, 142, 161, 161, 167, 201, 222, 231, 238, 267, 334, 381, 401, 540, 695, 701, 728, 728, 797, 798, 1045, 1048, 1158, 1163, 1627, 1641]}, "dispersion_cm-1": {"(ζ, 0, 0)": {"ζ = 0": [0, 0, 0, 70, 71, 77, 84, 85, 106, 117, 131, 149, 163, 166, 169, 207, 223, 226, 234, 268, 334, 382, 401, 540, 695, 701, 728, 728, 797, 798, 1045, 1048, 1155, 1166, 1627, 1641], "ζ = 1/4*": [17, 17, 22, 57, 71, 79, 85, 85, 114, 114, 133, 148, 162, 164, 167, 204, 223, 229, 236, 268, 334, 381, 401, 540, 695, 701, 728, 728, 797, 798, 1045, 1048, 1156, 1165, 1627, 1641], "ζ = 1/2": [27, 27, 32, 49, 66, 81, 85, 86, 110, 128, 135, 142, 161, 161, 167, 201, 222, 231, 238, 267, 334, 381, 401, 540, 695, 701, 728, 728, 797, 798, 1045, 1048, 1158, 1163, 1627, 1641]}, "(0, ζ, 0)": {"ζ = 0": [0, 0, 0, 70, 71, 76, 84, 85, 115, 115, 131, 148, 163, 169, 207, 207, 223, 224, 268, 279, 329, 382, 478, 508, 696, 701, 724, 728, 797, 798, 1033, 1045, 1166, 1230, 1576, 1627], "ζ = 1/2*": [-34, -26, 28, 29, 62, 74, 92, 99, 122, 125, 128, 143, 155, 171, 188, 191, 203, 206, 273, 279, 307, 407, 445, 506, 697, 697, 725, 727, 796, 797, 1037, 1039, 1197, 1217, 1583, 1608], "ζ = 1": [-51, 35, 51, 55, 86, 91, 96, 105, 136, 144, 150, 157, 158, 176, 178, 178, 188, 192, 194, 259, 269, 350, 464, 499, 690, 695, 726, 728, 795, 796, 1034, 1037, 1208, 1210, 1597, 1601]}, "(0, 0, ζ)": {"ζ = 0": [0, 0, 0, 70, 71, 76, 85, 94, 106, 115, 133, 148, 149, 169, 176, 207, 207, 226, 242, 329, 382, 401, 412, 508, 695, 701, 724, 731, 798, 799, 1033, 1046, 1155, 1166, 1576, 1635], "ζ = 1/2*": [-61, -27, 37, 57, 76, 81, 95, 115, 117, 123, 135, 136, 161, 170, 181, 191, 192, 208, 233, 322, 328, 379, 457, 483, 692, 698, 727, 727, 796, 798, 1035, 1038, 1182, 1188, 1581, 1614], "ζ = 7/12*": [-65, 9, 28, 52, 74, 82, 96, 114, 123, 129, 138, 141, 160, 170, 182, 187, 191, 202, 228, 311, 314, 373, 461, 484, 692, 697, 726, 727, 796, 798, 1035, 1037, 1188, 1193, 1584, 1610], "ζ = 1": [-51, 35, 51, 55, 86, 91, 96, 105, 136, 144, 150, 157, 158, 176, 178, 178, 188, 192, 194, 259, 269, 350, 464, 499, 690, 695, 726, 728, 795, 796, 1034, 1037, 1208, 1210, 1597, 1601]}}, "density_of_states": {"bin_width_cm-1": 100, "percent_of_modes": [17, 27, 9, 6, 5, 1, 5, 12, 0, 0, 6, 3, 2, 0, 0, 3, 2], "percent_imaginary": 2.5}, "mean_frequency_cm-1": null, "zero_point_energy_meV_per_atom": null, "vibrational_entropy_J_per_K_mol_atoms": null, "isochoric_heat_capacity_J_per_K_mol_atoms": null}, "ground_state": {"method": "r²SCAN+rVV10", "program": "our DFT code", "energy_above_hull_meV_per_atom": 43, "magnetic_order": "none"}, "notes_on_the_results": {"notes": ["There are imaginary modes at 2 of the 6 wavevectors that were calculated. The lowest calculated mode is 51i cm⁻¹ at the zone-boundary point q = (0, 0, 1). It has 70% of its kinetic energy on O and 23% on Bi. O moves furthest. So the crystal would distort at 0 K, unless zero-point motion prevents it. Heat can make such a structure stable, which harmonic phonons can't show. The interpolation between the waves goes down to 65i cm⁻¹, which may be its own error.", "The sums over the modes don't count as values, since they need every mode to be real. With every imaginary mode, which is 2.5% of all, taken as a real one of the same size, the sums over the zone give a mean frequency of 456 cm⁻¹, a zero-point energy of 84.8 meV per atom, and at 298 K an entropy of 25.2 and a heat capacity of 17.3 J/(K·mol of atoms). The lowest gap in the spectrum runs from 540 to 690 cm⁻¹.", "The dispersion's lines are in the reciprocal axes of the conventional cell, and run from Γ up to the wave that doubles the primitive cell. A point with * is interpolated, which is least sure for the lowest branches, and can make a real mode imaginary. At ζ = 0 the longitudinal modes have their shift for that direction. On a superlattice under 10 Å across, a low mode with * can be off by half or more, as one was in our test of HfVGe. A mode with * that lies below the lowest calculated one may be the interpolation's own error. Here the interpolation may well make the lowest modes too soft.", "The remaining notes are on the crystal's structure and ground state.", "The crystal lies 43 meV per atom above another structure of this formula, one built by analogy with a form of YNO₄, in space group Pcca."]}, "run_times": {"this_property": ["Our DFT code, r²SCAN+rVV10 single point (12 atoms, 128 k-points): 16 s on 4 vCPUs (AMD EPYC).", "Our DFT code, r²SCAN+rVV10 single point, 91 runs: from 7 s (12 atoms, 128 k-points) to 17 s (24 atoms, 64 k-points) on 16 vCPUs (AMD EPYC), summing to 18 min.", "Our DFT code, r²SCAN DFPT permittivity and Born charges with their ground state (12 atoms, 64 k-points, further k-points of its own for the field's response): 14 s on 16 vCPUs (AMD EPYC).", "phonopy, phonon spectrum and thermal properties from given force constants (12 atoms): 3 s on 4 vCPUs (AMD EPYC).", "phonopy, phonon density of states from given force constants (12 atoms): 3 s on 4 vCPUs (AMD EPYC).", "phonopy, phonon dispersion from given force constants (12 atoms): 2 s on 4 vCPUs (AMD EPYC).", "Together these used 4.9 vCPU-hours."]}}